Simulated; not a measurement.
{"formula": "Rb2AgAlSb2", "space_group": "Ibam", "property": "relaxed structure and formation energy", "method": {"name": "r²SCAN+rVV10", "program": "dft"}, "notes": ["A learned potential took the relaxation's first steps, and DFT finished it. No distortion of lower symmetry was looked for, except any that an order of spins or orbitals brings, so the crystal may be unstable against one.", "The values with spin–orbit coupling rest on a further run, with no atom moved. All the others leave it out.", "The hull is built from a list of measured and predicted phases of these elements, in the same method. Most of those were relaxed by a learned potential and then loosely by DFT, which in a few left the potential's cell as it was.", "In our tests the cohesive energies of 22 transition metals missed by 0.4 eV per atom on average, and a compound carries its elements' errors in proportion.", "The formation energy is relative to bcc Rb, fcc Ag, fcc Al and rhombohedral Sb.", "Our list of phases has no other structure of this formula, so none was compared."], "caution": "Some of these results are doubtful; see the notes after them.", "structure": {"cell": {"a": 6.734, "b": 16.669, "c": 6.697}, "sites": [["Rb", "8j", 0.2245, 0.172, 0], ["Ag", "4a", 0, 0, 0.25], ["Al", "4b", 0.5, 0, 0.25], ["Sb", "8j", 0.2225, 0.4061, 0]], "relaxed_in": "r²SCAN+rVV10", "before_relaxation": {"source": "a calculated one from the Alexandria database", "space_group": "Ibam", "cell": {"a": 6.803, "b": 17.113, "c": 6.781}, "sites": [["Rb", "8j", 0.2261, 0.17, 0], ["Ag", "4a", 0, 0, 0.25], ["Al", "4b", 0.5, 0, 0.25], ["Sb", "8j", 0.2223, 0.407, 0]]}}, "values": {"formation_energy_eV_per_atom": -0.442, "energy_above_hull_meV_per_atom": 5, "cohesive_energy_eV_per_atom": 2.8, "band_gap_eV": 0.49, "gap_is_direct": false, "least_direct_gap_eV": 0.53, "density_g_per_cm3": 4.85, "volume_Å3_per_atom": 31.32, "magnetic_order": "none", "formation_energy_with_spin_orbit_eV_per_atom": -0.441, "band_gap_with_spin_orbit_eV": 0.39, "least_direct_gap_with_spin_orbit_eV": 0.41, "dimensions_of_bonding": 3, "is_polar": false, "nearest_neighbours_Å": {"Al–Sb": 2.74, "Ag–Sb": 2.96, "Rb–Sb": 3.6}, "neighbours": {"Rb": "5 Sb at 3.60 to 3.90 Å, 2 Ag at 3.65 Å, 2 Al at 3.80 Å and 6 Rb (4 at 4.25 and 2 at 4.51 Å) [1 more Sb at 4.45 Å]", "Ag": "4 Sb at 2.96 Å, 2 Ag at 3.35 Å, 2 Al at 3.37 Å and 4 Rb at 3.65 Å", "Al": "4 Sb at 2.74 Å, 2 Al at 3.35 Å, 2 Ag at 3.37 Å and 4 Rb at 3.80 Å", "Sb": "2 Al at 2.74 Å, 2 Ag at 2.96 Å and 5 Rb at 3.60 to 3.90 Å [1 more Rb at 4.45 Å]"}, "lowest_mixture_of_other_formulas": [{"formula": "Rb3Al2Sb3", "space_group": "P2_1/m", "share_of_atoms": 0.667, "formation_energy_eV_per_atom": -0.528, "structure_is_by_analogy": true}, {"formula": "RbSb", "space_group": "P2_1/c", "share_of_atoms": 0.167, "formation_energy_eV_per_atom": -0.569, "structure_is_from": "the Materials Project"}, {"formula": "Ag", "share_of_atoms": 0.167}], "energy_above_that_mixture_meV_per_atom": 5}, "notes_on_the_results": {"notes": ["With a gap as narrow as this crystal's, r²SCAN+rVV10 can put the wrong valley lowest, as it does in Ge.", "The relaxed crystal is itself among the listed phases, one from Alexandria.", "No moments survive from a start with parallel spins.", "The band gap is indirect, from the zone-boundary point k = (0, 1, 0) to Γ. The least direct gap lies at Γ. Here k is in the reciprocal axes of the conventional cell.", "In r²SCAN+rVV10, a gap as narrow as this crystal's is often half the real one, or less."], "on_the_method": {"known_error": "On compounds with a large volume per atom in our tests, it missed measured formation enthalpies by 0.06 eV per atom and volumes by 1.7% on average. Its competing phases and elements may have used any of our builds. Put on one zero, their energies agreed within 0.13 meV per atom in nine of ten, but about one magnetic run in fifty ended in another state."}}, "run_times": {"relaxation_and_ground_state": ["The learned potential PET-MAD, first guess at the structure, which DFT may not use (12 atoms): 13 s on 4 vCPUs (AMD EPYC).", "r²SCAN+rVV10 single point, 4 runs (12 atoms): from 11 s (120 k-points) to 19 s (32 k-points, spin-polarised) on 4 vCPUs (Intel Xeon), summing to 59 s.", "r²SCAN+rVV10 relaxation (12 atoms, 72 k-points, 5 steps): 7 s on 16 vCPUs (AMD EPYC).", "r²SCAN+rVV10 single point with band energies (12 atoms, 64 k-points, bands at 59 k-points): 10 s on 16 vCPUs (AMD EPYC).", "r²SCAN+rVV10 single point with band energies, 5 runs (12 atoms, 64 k-points): from 12 s (bands at 8 k-points) to 18 s (bands at 7 k-points) on 4 vCPUs, summing to 72 s.", "r²SCAN+rVV10+SOC single point with band energies (12 atoms, 32 k-points, bands at 10 k-points): 14 s on 16 vCPUs (AMD EPYC).", "Together these used 18 vCPU-minutes."]}}